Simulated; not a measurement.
{"formula": "YF3", "space_group": "P-3c1", "property": "vacancy", "of": {"defect": "F vacancy", "charge": 0}, "method": {"name": "r²SCAN supercell, relaxed in a fixed cell", "program": "dft", "known_error": "In 25 pure metals the vacancy's energy was 0.3 eV from the measured one on average and up to 1.1 eV off, and five vacancies other than O's in compounds with a gap were 0.2 to 1.1 eV too low; no alloy or metallic compound was checked, and of magnetic compounds only two oxides, whose O vacancies were 0.3 and 0.9 eV too high."}, "notes": ["Only the neutral defect was calculated, though in a crystal with a gap a charged one may cost less.", "An element's sites are numbered in the order in which the structure lists them.", "The remaining notes are on the crystal's structure and ground state.", "A real form can lie above another if it is made at high pressure or temperature. DFT can also misrank two forms, as r²SCAN puts rutile above anatase, and hcp Co above bcc.", "The gap of a halide in r²SCAN is typically 25 to 35% too narrow, by our tests."], "structure": {"cell": {"a": 6.765, "c": 6.95}, "sites": [["Y", "6f", 0.3458, 0, 0.25], ["F", "2a", 0, 0, 0.25], ["F", "4d", "1/3", "2/3", 0.1822], ["F", "12g", 0.0675, 0.3742, 0.9211]], "relaxed_in": "r²SCAN", "starting_structure": "a calculated one from the Materials Project"}, "values": {"formation_energy_with_its_atom_put_in_its_element_eV": null, "element_as": null, "change_of_net_moment_muB": null}, "ground_state": {"method": "r²SCAN", "program": "dft", "energy_above_hull_meV_per_atom": 27, "magnetic_order": "none"}, "notes_on_the_results": {"notes": ["Its energy isn't settled. Of the 27 atoms over 5.0 Å away, it moves 5 by more than the 0.5 Å that is allowed. The largest such move is F's 0.56 Å, so the supercell may be too small for it, or the crystal unstable. In a supercell of 72 atoms that repeats every 9.7 Å, the calculation gave 6.61 eV for the vacancy on F1, against F₂ molecules. The cell's net moment changed by 1.00 μB. A lone vacancy's energy in this crystal may be very different, so nothing here counts as a value. A learned potential (PET-OMat) gave DFT its first guess.", "The remaining notes are on the crystal's structure and ground state.", "The crystal lies 27 meV per atom above another structure of this formula, a measured one (COD 4124705) in space group Pnma."]}, "run_times": {"this_property": ["The learned potential PET-OMat, relaxations of a supercell with a vacancy (71 atoms, 3 defect positions): 93 s on 16 vCPUs (AMD EPYC).", "r²SCAN relaxation in a fixed cell, 13 runs (9 k-points): from 26 s (71 atoms, 6 steps) to 71 s (71 atoms, 12 steps) on 16 vCPUs (AMD EPYC), summing to 10 min.", "r²SCAN single point, 18 runs: from 18 s to 39 s (both of those: 71 atoms, 9 k-points, spin-polarised) on 16 vCPUs (AMD EPYC), summing to 9.1 min.", "r²SCAN single point, 2 runs (24 atoms): 4 s (3×3×3 k-mesh) and 12 s (81 k-points) on 4 vCPUs (AMD EPYC).", "Together these used 5.5 vCPU-hours.", "Its runs, timed or not, include those on the perfect crystal, but not any shared ones behind its element's energy."]}}